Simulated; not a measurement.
{"formula": "LaAg6Zn2", "space_group": "P4/mmm", "property": "optical response and colour of a metal", "method": {"name": "r²SCAN", "program": "dft", "known_error": "In our tests on 21 metals, its reflectance near 633 nm missed the measured one by 4 percentage points in the median, but by 19 to 28 in copper, TiN and AuAl₂, and in an earlier test by 38 in VN."}, "notes": ["The spectrum is that of independent particles, without local fields or spin–orbit coupling. The free electrons' damping isn't calculated, but taken as 0.1 eV. The transitions between bands are smeared by 0.1 eV, and their lifetimes, which would smooth peaks and dips, are left out.", "A reflectance is a flat surface's at normal incidence, and the colour is that of its mirror reflection in daylight. They and ε are means over polarisations. The film is free-standing and has that mean ε, and the sunlight is AM1.5G. The sphere is far smaller than the wavelength, and a value for a range is a mean over photon energy.", "r²SCAN puts the filled d bands of Ag too high, so any transitions from them begin too low, in a true metal by some tenths of an eV. r²SCAN misplaces the f levels of La, so the transitions from or to them are unreliable.", "The lowest plasmon is taken as the first energy at which ε₁ rises through zero with an ε₂ under 2, or under 5 if that zero is sharp. The strongest peak of energy loss can lie far higher."], "structure": {"cell": {"a": 4.275, "c": 9.462}, "sites": [["La", "1a", 0, 0, 0], ["Ag", "1b", 0, 0, 0.5], ["Ag", "1d", 0.5, 0.5, 0.5], ["Ag", "4i", 0, 0.5, 0.2947], ["Zn", "2h", 0.5, 0.5, 0.1335]], "relaxed_in": "r²SCAN", "starting_structure": "a calculated one from the Alexandria database"}, "values": {"unscreened_plasma_energy_of_free_electrons_eV": 4.81, "least_unscreened_plasma_energy_over_polarisations_eV": 4.51, "polarisation_of_plasmon_and_onset": "none, as they are those of the mean ε", "lowest_plasmon_eV": 7.99, "interband_onset_eV": null, "reflectance_percent": {"450 nm": 71, "550 nm": 74, "633 nm": 78, "650 nm": 79}, "permittivity_at_633_nm": {"ε1": -16, "ε2": 11}, "interband_ε2": {"0.5 eV": 104, "0.75 eV": 94, "1 eV": 57, "1.25 eV": 40, "1.5 eV": 21, "2 eV": 10, "3 eV": 3.8, "5 eV": 5.0}, "plasmonic_quality_−ε1/ε2_at_633_nm": 1.5, "colour_CIELAB": {"L*": 89, "a*": 1, "b*": 3, "C*": 3}, "sunlight_absorbed_by_an_opaque_piece_percent": 23, "daylight_through_a_10_nm_film_percent": 34, "width_of_hyperbolic_range_eV": 0.0, "absorption_of_a_small_sphere_in_water_um2_per_um3": {"400 to 700 nm": 27, "700 to 1350 nm": 2.5}, "mean_interband_ε2_from_800_to_2500_nm": 60}, "ground_state": {"method": "r²SCAN", "program": "dft", "energy_above_hull_meV_per_atom": 26, "magnetic_order": "none"}, "notes_on_the_results": {"notes": ["The free electrons' plasma energy is 4.81 eV (5.0 across c and 4.5 along c). The mean ε₁ first rises through zero at 3.67 eV, but with an ε₂ of 3.6 that is too damped to count as a plasmon. With such a loss a zero counts only if its width is under a fifth of its energy, and this one's width is 1.01 eV. The lowest zero that is sharp, or has little loss, is the plasmon at 7.99 eV. By axis, the lowest plasmons are: 7.92 eV (a zero at 3.75 eV is too damped) across c and 3.55 eV along c.", "Up to 8 eV, the mean ε₂ of the transitions between bands has a local peak of 6.0 at 4.3 eV. It is already over 1 at 0.3 eV, the lowest energy that is looked at, so no onset is given. A clear window, in which it stays under 1 just above the plasmon, is looked for only where the plasmon lies under 5 eV.", "Between 0.5 and 5 eV, a small sphere of it in water absorbs with its most prominent peak at 3.27 eV, where its cross-section for each volume is 112 μm² per μm³ and ε is −2.7 + 2.3i for the polarisation that absorbs most. The sphere's plasmon needs ε₁ near −3.5 and a small ε₂.", "From 3.81 eV to 4.56 eV, ε₁ is negative for one polarisation and positive for another, and that is the widest of several such stretches. But to count as hyperbolic it has to be larger in size than ε₂ in both, and no such range is 0.05 eV wide. Within that stretch it comes nearest at 4.18 eV, where ε is −1.3 + 5.6i across c and 1.6 + 6.8i along c."]}, "run_times": {"this_property": ["r²SCAN single point with independent-particle optics (9 atoms, 384 k-points, 192-point k-mesh for the optics, 142 bands, k·p interpolation between the k-points): 60 s on 4 vCPUs (AMD EPYC)."]}}